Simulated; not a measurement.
{"property": "hyperfine couplings of a paramagnetic defect, as ESR and ENDOR would see them", "host": "hafnon, HfSiO₄", "formula": "HfSiO4", "defect": "La on a site of Hf", "symbol": "La_Hf", "charge": 0, "spin_S": "1/2", "method": "Every coupling is calculated by DFT, and not measured, in the plane-wave PAW program VASP 6.6.1 (a patched build), with the tensors as in Szász, Hornos, Marsman and Gali (Phys. Rev. B 88, 075202). Each is under its method's name: the screened hybrid HSE06; DD-PBE0, an unscreened hybrid with a share of 1/ε∞ = 0.269 of exact exchange (with ε∞ from r²SCAN in our DFT code); the meta-GGA r²SCAN; or the GGA PBEsol. With less exact exchange a trapped carrier tends to spread further. The cell has 180 sites, on r²SCAN's lattice from our DFT code, with the Γ point alone, a cutoff of 400 eV and the PAW files Hf_sv, La_GW, O and Si_GW. The starting structure and the spin came from an earlier search over sites, shapes and spins, in r²SCAN and HSE06 in our DFT code. HSE06 relaxed it at that spin, aiming at forces under 0.05 eV/Å. Each method was then made self-consistent at that one structure and spin, from HSE06's orbitals. The contact term includes VASP's perturbative term for the core's polarisation at O, which VASP finds with a GGA's potential in every method. It leaves out the frozen core's polarisation at Hf, La and Si. No quadrupole coupling is given for La and Hf, as the field gradient there depends too much on the PAW file or on spin–orbit coupling. The calculation is scalar-relativistic, with no spin–orbit coupling, and so has no g shift and no orbital term. It has no vibrations either. Nuclear spins, moments and abundances are from EasySpin's table, after Stone (IAEA INDC(NDS)-0658 and 0650).", "lab_check": "For nuclei other than transition-metal guests' own, the method passed its check against 73 measured couplings of 45 centres: HSE06's median error in a coupling's size was 7%, with 65 within 30%. DD-PBE0's was 7%, r²SCAN's 10% and PBEsol's 19%. HSE06's median error in 16 measured quadrupole couplings' sizes was 8%, and 58 of 71 centres had the point group of their source's model. Signs weren't checked, and many of the measured values were read from abstracts or from others' tables. Another 8 measured centres have no finished calculation.", "known_error": "In tests in HSE06 on a few centres, the largest coupling of the atom with the most spin changed by up to 7% in a cell twice as large (5 centres, in SiC, AlN, Si₃N₄ and HfO₂), by up to 3% with a higher cutoff and finer grids (9 centres), and by under 1% when relaxed further (10). In the first two of those tests, weaker couplings changed by up to 11% and 6%. All of those were at the Γ point. For five more centres in smaller cells of InGaZnO₄, In₂O₃ and ZnO, three of them at a mean-value point, the higher cutoff and finer grids changed none by over 4%. In narrower gaps the spin reaches further, and the errors are larger: for Se⁺ in Si, in PBEsol, 512 sites on a mesh changed the nearest Si's coupling by about 20%, and a weaker one by over a factor of two. Each PAW file was tested on a few small radicals or free ions, against all-electron X2C in PySCF in the same functional, with the coupling's operator by our own code. Each isotope below has VASP's error in a for the worst test with s-like spin, and for the worst with pure p or d spin, whose a comes from polarisation alone, where there was such a test. Those errors are percentages of the all-electron HSE06 value, and a positive one lies on the side away from zero. With p or d spin, much of r²SCAN's and PBEsol's difference from HSE06 in a is this error in the core's treatment, so b and the atoms' spins compare the functionals more fairly. The field gradients weren't tested in that way. Quadrupole couplings of B, Zn, Ga, Ge and In may be somewhat off. Searching 61 defects again, with three times the random moves, found a lower state at 7 of their 183 stable charges (4%).", "definitions": "Couplings are for H = S·A·I, with the state's whole spin S, and include the sign of the isotope's magnetic moment. The isotropic part a is the contact term. The axial part b is half of the dipolar principal value of largest size, so an axial tensor has a + 2b along its axis and a − b across it. At g = 2, 28.0 MHz splits a line by 1 mT. Vzz is the electric field gradient's principal value of largest size, and η is |Vxx − Vyy|/|Vzz|. In the methods other than HSE06, b and Vzz are from the principal values whose axes lie nearest to HSE06's. An atom's spin is the net spin, in electrons, of all the space that is nearer to it than to any other atom, so a vacancy's is shared among its neighbours. The parts by angular momentum are those within its PAW sphere, which misses much of a diffuse orbital and can take in some of a neighbour's. Places are in Å from the defect's middle. They and the axes are in the Cartesian frame of the primitive cell below. A small v is a vacancy.", "notes": ["The atom with the most spin lies 4.8 Å from the defect, so the defect's images in the next cells may have helped to set its place."], "structure_in_HSE06": {"in_words": "One La lies on an 8-fold site of Hf, with 8 O at 2.30 to 2.48 Å.", "atoms_as_element_x_y_z_spin": ["La 0.00 0.00 0.00 0.00", "O 0.05 -2.27 -0.38 0.00", "O 0.04 2.27 -0.39 0.00", "O 2.29 0.01 0.36 0.00", "O 0.02 1.29 2.07 0.00", "O 0.02 -1.29 2.08 0.00", "O -2.43 0.03 0.29 0.09", "O -1.22 0.00 -2.13 0.00", "O 1.34 0.01 -2.08 0.00", "O -4.78 -0.25 0.77 0.56", "O -6.50 -1.17 1.90 0.33"]}, "spin_on_all_atoms_by_element": {"HSE06": {"Hf": -0.02, "La": 0.0, "O": 1.03, "Si": -0.01}, "DD-PBE0": {"Hf": -0.02, "La": 0.0, "O": 1.03, "Si": -0.01}, "r²SCAN": {"Hf": -0.02, "La": 0.01, "O": 1.03, "Si": -0.01}, "PBEsol": {"Hf": -0.01, "La": 0.01, "O": 1.01, "Si": -0.01}}, "isotopes": {"¹³⁹La": {"I": "7/2", "γ/2π_MHz/T": 6.061, "Q_barn": 0.2, "natural_abundance_percent": 99.91, "tests_on_radicals": {"with pure d spin": "none", "with s-like spin": {"all_electron_a_in_HSE06_MHz": 2920, "VASP's_error_percent": {"HSE06": -8, "r²SCAN": -11, "PBEsol": -17}}, "VASP's_error_in_b_in_HSE06_percent": -2}}, "¹⁷O": {"I": "5/2", "γ/2π_MHz/T": -5.774, "Q_barn": -0.0256, "natural_abundance_percent": 0.038, "tests_on_radicals": {"with s-like spin": {"all_electron_a_in_HSE06_MHz": -275, "VASP's_error_percent": {"HSE06": 3, "r²SCAN": 15, "PBEsol": 6}}, "with pure p spin": {"all_electron_a_in_HSE06_MHz": -58.8, "VASP's_error_percent": {"HSE06": 5, "r²SCAN": 69, "PBEsol": 19}}, "VASP's_error_in_b_in_HSE06_percent": 2}}, "²⁹Si": {"I": "1/2", "γ/2π_MHz/T": -8.465, "natural_abundance_percent": 4.6832, "tests_on_radicals": {"with s-like spin": {"all_electron_a_in_HSE06_MHz": -416, "VASP's_error_percent": {"HSE06": 1, "r²SCAN": -5, "PBEsol": 2}}, "with pure p spin": {"all_electron_a_in_HSE06_MHz": -145, "VASP's_error_percent": {"HSE06": 3, "r²SCAN": -15, "PBEsol": 8}}, "VASP's_error_in_b_in_HSE06_percent": -1}}, "¹⁷⁷Hf": {"I": "7/2", "γ/2π_MHz/T": 1.728, "Q_barn": 3.37, "natural_abundance_percent": 18.6, "tests_on_radicals": {"with pure d spin": "none", "with s-like spin": {"all_electron_a_in_HSE06_MHz": 511, "VASP's_error_percent": {"HSE06": 10, "r²SCAN": 10, "PBEsol": 12}}, "VASP's_error_in_b_in_HSE06_percent": -7}}}, "about_the_shells": "No symmetry was imposed on the runs. The approximate point group has those of the crystal's operations that keep the nearby atoms within 0.07 Å (0.2 Å in a flexible network, if its bonds match), and the main spins and their couplings within 15%, in HSE06 or on a mesh if one was run. Spins and tensors are averaged over it, since the supercell and its k-point often have less symmetry than the defect. Where they split like nuclei by more than that, the group found is too low. A shell is the nuclei of one element that lie about as far from the defect's middle and whose principal values match within about 5% of the largest, by symmetry or by chance. Its values are their mean, and its place, neighbours and axis are those of one of them. Only the defect's own atoms, those with the most spin and the most strongly coupled are given, and none that lies nearly as close to the defect's image in the next cell. The values are for one frozen structure, whose spin can be gathered on fewer atoms than ESR finds. A real centre that hops or tunnels between like distortions shows their average, and one on another of the host's sites may differ.", "approximate_point_group": "C1", "shells": [{"nucleus": "¹³⁹La", "count": 1, "role": "the defect's own", "place_Å": "0.00 0.00 0.00", "from_the_nearest_atom_with_the_most_spin_Å": 4.85, "neighbours": "8 O at 2.30 to 2.48 Å", "spin_on_each_atom": {"HSE06": 0.004, "DD-PBE0": 0.004, "r²SCAN": 0.006, "PBEsol": 0.007}, "spin_in_its_sphere_in_HSE06": {"p": 0.003}, "isotropic_a_MHz": {"HSE06": 12.2, "DD-PBE0": 12.4, "r²SCAN": 17.5, "PBEsol": 5.29}, "axial_b_MHz": {"HSE06": 8.0, "DD-PBE0": 7.47, "r²SCAN": 12.6, "PBEsol": 15.9}, "principal_values_in_HSE06_MHz": [28.2, 4.24, 4.19], "axis_of_b_in_HSE06": "0.99 0.01 -0.14"}, {"nucleus": "¹⁷O", "count": 1, "role": "the one with the most spin in HSE06", "place_Å": "-4.78 -0.25 0.77", "neighbours": "1 Si at 1.65 Å and 1 Hf at 2.09 Å", "spin_on_each_atom": {"HSE06": 0.557, "DD-PBE0": 0.568, "r²SCAN": 0.493, "PBEsol": 0.425}, "spin_in_its_sphere_in_HSE06": {"s": 0.011, "p": 0.478}, "isotropic_a_MHz": {"HSE06": -56.5, "DD-PBE0": -57.8, "r²SCAN": -78.3, "PBEsol": -31.5}, "core's_part_of_a_in_HSE06_MHz": 77.2, "axial_b_MHz": {"HSE06": -91.4, "DD-PBE0": -93.2, "r²SCAN": -81.3, "PBEsol": -67.9}, "principal_values_in_HSE06_MHz": [-239, 35.4, 34.4], "axis_of_b_in_HSE06": "-0.59 -0.40 0.70", "quadrupole_coupling_eQVzz/h_MHz": {"HSE06": -9.21, "DD-PBE0": -9.46, "r²SCAN": -7.71, "PBEsol": -6.14}, "η_in_HSE06": 0.79}, {"nucleus": "¹⁷O", "count": 1, "place_Å": "-6.50 -1.17 1.90", "from_the_nearest_atom_with_the_most_spin_Å": 2.25, "neighbours": "1 Si at 1.66 Å and 2 Hf at 2.18 to 2.29 Å", "spin_on_each_atom": {"HSE06": 0.333, "DD-PBE0": 0.331, "r²SCAN": 0.321, "PBEsol": 0.301}, "spin_in_its_sphere_in_HSE06": {"s": 0.009, "p": 0.288}, "isotropic_a_MHz": {"HSE06": -53.6, "DD-PBE0": -54.6, "r²SCAN": -63.3, "PBEsol": -33.5}, "core's_part_of_a_in_HSE06_MHz": 47.1, "axial_b_MHz": {"HSE06": -55.8, "DD-PBE0": -55.7, "r²SCAN": -53.3, "PBEsol": -48.0}, "principal_values_in_HSE06_MHz": [-165, 2.94, 1.56], "axis_of_b_in_HSE06": "0.86 0.31 -0.41", "quadrupole_coupling_eQVzz/h_MHz": {"HSE06": 4.07, "DD-PBE0": 4.07, "r²SCAN": 3.75, "PBEsol": 3.37}, "η_in_HSE06": 0.85}, {"nucleus": "¹⁷O", "count": 1, "place_Å": "-2.43 0.03 0.29", "from_the_nearest_atom_with_the_most_spin_Å": 2.41, "neighbours": "1 Si at 1.59 Å, 1 Hf at 2.11 Å and 1 La at 2.45 Å", "spin_on_each_atom": {"HSE06": 0.087, "DD-PBE0": 0.085, "r²SCAN": 0.105, "PBEsol": 0.108}, "spin_in_its_sphere_in_HSE06": {"s": 0.001, "p": 0.08}, "isotropic_a_MHz": {"HSE06": -5.24, "DD-PBE0": -5.35, "r²SCAN": -10.5, "PBEsol": -2.84}, "core's_part_of_a_in_HSE06_MHz": 13.3, "axial_b_MHz": {"HSE06": -15.9, "DD-PBE0": -15.5, "r²SCAN": -18.5, "PBEsol": -18.0}, "principal_values_in_HSE06_MHz": [-37.1, 10.8, 10.6], "axis_of_b_in_HSE06": "0.99 -0.05 0.11", "quadrupole_coupling_eQVzz/h_MHz": {"HSE06": 3.59, "DD-PBE0": 3.56, "r²SCAN": 3.53, "PBEsol": 3.49}, "η_in_HSE06": 0.56}, {"nucleus": "²⁹Si", "count": 1, "place_Å": "-3.36 -0.04 1.59", "from_the_nearest_atom_with_the_most_spin_Å": 1.65, "neighbours": "4 O at 1.59 to 1.65 Å", "spin_on_each_atom": {"HSE06": -0.008, "DD-PBE0": -0.008, "r²SCAN": -0.009, "PBEsol": -0.005}, "spin_in_its_sphere_in_HSE06": {"s": -0.003, "p": -0.007}, "isotropic_a_MHz": {"HSE06": 25.1, "DD-PBE0": 25.5, "r²SCAN": 24.1, "PBEsol": 19.1}, "axial_b_MHz": {"HSE06": -0.93, "DD-PBE0": -0.94, "r²SCAN": -0.69, "PBEsol": -0.69}, "principal_values_in_HSE06_MHz": [26.4, 25.6, 23.2], "axis_of_b_in_HSE06": "0.91 0.11 0.39"}, {"nucleus": "¹⁷⁷Hf", "count": 1, "place_Å": "-6.68 0.03 -0.04", "from_the_nearest_atom_with_the_most_spin_Å": 2.09, "neighbours": "8 O at 2.03 to 2.30 Å", "spin_on_each_atom": {"HSE06": -0.013, "DD-PBE0": -0.013, "r²SCAN": -0.011, "PBEsol": -0.008}, "spin_in_its_sphere_in_HSE06": {"p": -0.001, "d": -0.012}, "isotropic_a_MHz": {"HSE06": -17.7, "DD-PBE0": -18.2, "r²SCAN": -15.8, "PBEsol": -12.2}, "axial_b_MHz": {"HSE06": -0.59, "DD-PBE0": -0.61, "r²SCAN": -0.54, "PBEsol": -0.42}, "principal_values_in_HSE06_MHz": [-18.9, -17.6, -16.7]}, {"nucleus": "²⁹Si", "count": 1, "place_Å": "-6.53 0.07 2.99", "from_the_nearest_atom_with_the_most_spin_Å": 2.85, "neighbours": "4 O at 1.61 to 1.66 Å", "spin_on_each_atom": {"HSE06": -0.004, "DD-PBE0": -0.004, "r²SCAN": -0.004, "PBEsol": -0.002}, "spin_in_its_sphere_in_HSE06": {"s": -0.001, "p": -0.003}, "isotropic_a_MHz": {"HSE06": 12.6, "DD-PBE0": 12.6, "r²SCAN": 13.2, "PBEsol": 10.8}, "axial_b_MHz": {"HSE06": -0.55, "DD-PBE0": -0.54, "r²SCAN": -0.5, "PBEsol": -0.46}, "principal_values_in_HSE06_MHz": [13.3, 12.9, 11.5], "axis_of_b_in_HSE06": "-0.28 0.41 0.87"}, {"nucleus": "¹⁷O", "count": 1, "place_Å": "-5.32 0.01 -1.86", "from_the_nearest_atom_with_the_most_spin_Å": 2.7, "neighbours": "1 Si at 1.64 Å and 2 Hf at 2.12 to 2.27 Å", "spin_on_each_atom": {"HSE06": 0.011, "DD-PBE0": 0.01, "r²SCAN": 0.013, "PBEsol": 0.014}, "spin_in_its_sphere_in_HSE06": {"s": 0.001, "p": 0.01}, "isotropic_a_MHz": {"HSE06": -5.33, "DD-PBE0": -5.39, "r²SCAN": -5.68, "PBEsol": -4.43}, "core's_part_of_a_in_HSE06_MHz": 1.53, "axial_b_MHz": {"HSE06": -2.16, "DD-PBE0": -2.13, "r²SCAN": -2.43, "PBEsol": -2.43}, "principal_values_in_HSE06_MHz": [-9.66, -3.19, -3.14], "axis_of_b_in_HSE06": "-0.02 0.02 1.00", "quadrupole_coupling_eQVzz/h_MHz": {"HSE06": 3.34, "DD-PBE0": 3.34, "r²SCAN": 3.12, "PBEsol": 3.06}, "η_in_HSE06": 0.84}], "agreement_between_methods": {"about": "Each is against HSE06. The overlap is 1 − Σ|s − s′|/Σ(|s| + |s′|) over all atoms, and is 1 where their spins are the same. The counts and the mean are over the shells above that have a principal value of 5 MHz or more in HSE06, and the mean is of the changes' sizes, in the principal value whose axis lies nearest to that of HSE06's largest. DD-PBE0 has nearly HSE06's share of exact exchange in this host, so their agreement is little test.", "DD-PBE0": {"overlap_of_the_atoms'_spins": 0.99, "shells_with_the_same_sign_of_a": "8 of 8", "same_strongest_shell": true, "mean_change_in_the_largest_principal_value_percent": 1}, "r²SCAN": {"overlap_of_the_atoms'_spins": 0.93, "shells_with_the_same_sign_of_a": "8 of 8", "same_strongest_shell": true, "mean_change_in_the_largest_principal_value_percent": 14}, "PBEsol": {"overlap_of_the_atoms'_spins": 0.84, "shells_with_the_same_sign_of_a": "8 of 8", "same_strongest_shell": true, "mean_change_in_the_largest_principal_value_percent": 20}}, "host_crystal": {"space_group": "I4_1/amd", "primitive_cell_Å": ["3.2906 3.2906 2.9854", "-3.2906 -3.2906 2.9854", "3.2906 -3.2906 -2.9854"], "supercell_matrix": [[3, 1, 1], [-1, 0, 2], [-2, -3, -2]], "nearest_image_Å": 13.7}, "run_times": ["a rough start in PBEsol or PBEsol+U, an HSE06 relaxation, and the couplings in HSE06 and then in the three other methods, in VASP (180 atoms): 21,577 s on 16 vCPUs (AMD EPYC)."]}